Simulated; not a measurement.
{"formula": "HoMgIn", "space_group": "P-62m", "property": "Seebeck coefficient against doping and temperature", "of": {"carriers": "holes"}, "method": {"name": "Boltzmann equation at a constant relaxation time, on r²SCAN's bands with spin–orbit coupling", "program": "VASP 6.6.1 and BoltzTraP2 26.3.1", "known_error": "In our tests on six undoped semimetals at 300 K, it had the wrong sign in four, and missed the measured coefficients by 9 to 177 μV/K. In later tests with our DFT code on ScAs and WSi₂, whose bands overlap by over 1 eV, it had the right signs, and missed their small coefficients by up to 7 μV/K. Our only test on a doped crystal whose bands overlap by over 0.1 eV in r²SCAN was Cu₃SbSe₄, which is really a semiconductor, and there it missed measured coefficients by up to 340 μV/K."}, "notes": ["The bands are VASP's, with its own PAW files, since our DFT code can't give spin–orbit coupling with the PAW files that we made to hold 4f in the core. So their gap without the coupling can differ from the ground state's.", "Each mass is that of one parabolic band with as many holes and the same conductivity or Seebeck coefficient. Those are of the holes alone, and count the undoped crystal's own among them.", "The values without an axis are for grains of all orientations side by side.", "While one sign of carrier conducts, the coefficient depends on how the relaxation time changes with energy, and not on its length. The second set of values has scattering in proportion to the density of states, which in doped crystals missed measurements by more, nearly always falling short, and sometimes had the wrong sign. Among undoped semimetals it had the measured sign in CoSi, NbP, NbAs, TaAs and ScAs, but on r²SCAN's bands not in Fe₂VAl.", "Doping only moves the Fermi level in the static crystal's bands, which is crude at 10²¹ per cm³. Phonon drag and polarons are left out, and whether the crystal can be so doped or so heated isn't calculated.", "The remaining notes are on the crystal's structure and ground state.", "Ho is calculated as trivalent, with its 4f electrons held in the core, so their moment and levels are left out. Its PAW file is pslibrary's, regenerated with an added f projector that was set by agreement with VASP."], "caution": "Some of these results are doubtful; see the notes after them.", "structure": {"cell": {"a": 7.469, "c": 4.644}, "sites": [["Ho", "3f", 0.4349, 0, 0], ["Mg", "3g", 0.7585, 0, 0.5], ["In", "1a", 0, 0, 0], ["In", "2d", "1/3", "2/3", 0.5]], "relaxed_in": "r²SCAN", "starting_structure": "a calculated one from the Materials Project"}, "values": {"net_doping_per_cm3": [1e+18, 1e+19, 1e+20, 1e+21], "seebeck_coefficient_microvolt_per_K": {"300 K": [-14, -14, -14, 20], "600 K": [-26, -26, -25, 28], "900 K": [-28, -27, -24, 29]}, "seebeck_coefficient_with_scattering_by_density_of_states_microvolt_per_K": {"300 K": [4, 4, 2, -15], "600 K": [7, 7, 4, -23], "900 K": [6, 6, 3, -22]}, "seebeck_coefficient_by_axis_microvolt_per_K": {"a": {"300 K": [-6, -6, -6, 17], "600 K": [-15, -15, -13, 28], "900 K": [-20, -19, -15, 34]}, "c": {"300 K": [-21, -21, -22, 25], "600 K": [-36, -36, -36, 28], "900 K": [-35, -35, -33, 25]}}, "conductivity_over_relaxation_time_1e18_per_ohm_m_s": {"300 K": [67, 67, 65, 53], "600 K": [67, 67, 65, 59], "900 K": [69, 69, 68, 66]}, "conductivity_over_relaxation_time_by_axis_1e18_per_ohm_m_s": {"a": {"300 K": [46, 46, 46, 44], "600 K": [47, 47, 46, 48], "900 K": [50, 50, 49, 51]}, "c": {"300 K": [110, 110, 100, 70], "600 K": [110, 110, 100, 81], "900 K": [110, 110, 110, 94]}}, "undoped_seebeck_coefficient_microvolt_per_K": {"300 K": -14, "600 K": -26, "900 K": -28}, "undoped_seebeck_coefficient_with_scattering_by_density_of_states_microvolt_per_K": {"300 K": 4, "600 K": 7, "900 K": 6}, "undoped_seebeck_coefficient_by_axis_microvolt_per_K": {"a": {"300 K": -6, "600 K": -15, "900 K": -20}, "c": {"300 K": -21, "600 K": -36, "900 K": -35}}, "undoped_conductivity_over_relaxation_time_1e18_per_ohm_m_s": {"300 K": 67, "600 K": 67, "900 K": 69}, "undoped_conductivity_over_relaxation_time_by_axis_1e18_per_ohm_m_s": {"a": {"300 K": 46, "600 K": 47, "900 K": 50}, "c": {"300 K": 110, "600 K": 110, "900 K": 110}}, "undoped_carriers_of_each_sign_per_cm3": {"300 K": 3.6e+20, "600 K": 4e+20, "900 K": 4.9e+20}, "fermi_level_below_the_valence_band_top_eV": {"300 K": [0.53, 0.53, 0.55, 0.75], "600 K": [0.54, 0.54, 0.56, 0.74], "900 K": [0.55, 0.55, 0.57, 0.72]}, "conductivity_mass_in_electron_masses": {"300 K": [0.37, 0.37, 0.39, 0.55], "600 K": [0.4, 0.4, 0.41, 0.55], "900 K": [0.44, 0.44, 0.45, 0.58]}, "seebeck_mass_in_electron_masses": {"300 K": [0.39, 0.39, 0.4, 0.94], "600 K": [0.43, 0.43, 0.45, 0.97], "900 K": [0.55, 0.55, 0.58, 0.99]}, "highest_power_factor_over_relaxation_time_1e10_W_per_m_K2_s": {"300 K": 2.1, "600 K": 4.6, "900 K": 5.6}, "doping_at_that_power_factor_per_cm3": {"300 K": 1e+21, "600 K": 1e+21, "900 K": 1e+21}, "seebeck_coefficient_at_that_power_factor_microvolt_per_K": {"300 K": 20, "600 K": 28, "900 K": 29}, "overlap_of_these_bands_eV": 0.79}, "ground_state": {"method": "r²SCAN", "program": "our DFT code", "energy_above_hull_meV_per_atom": 0, "magnetic_order_without_4f_moments": "none"}, "notes_on_the_results": {"notes": ["The undoped crystal's own electrons and holes change the coefficient by 10 μV/K or more up to 10²⁰ per cm³ at 300 K, up to 10²¹ at 600 K and up to 10²¹ at 900 K, and the second set's often at heavier doping and lower temperature too. Those values, of which some even have their sign reversed, hang on the overlap, and on giving electrons and holes the same relaxation time. r²SCAN can close a real gap. In our DFT code and without spin–orbit coupling, HSE06 gives these bands no gap.", "The bands have an overlap of 0.79 eV, against an overlap of 0.76 eV without spin–orbit coupling. A narrow gap or an overlap can change much with the method, and these results with it. The 4f electrons of Ho are held in the core. That leaves out their moments, which would scatter the carriers, and their levels, which may lie in the gap and trap them.", "Within 0.3 eV of their top, the valence bands have maxima at Γ (one valley) and at Γ (one valley, 0.04 eV lower).", "BoltzTraP2 interpolated the bands from 625 k-points that symmetry leaves distinct, and misses further points in and around the overlap by about 2 meV.", "If the real crystal has a gap, even HSE06 may leave it too narrow or closed, since the structure was relaxed without one, which can move the bonds that set it.", "The undoped values hang on the overlap, and the coefficient above all on the assumption that electrons and holes have the same relaxation time. At 300, 600 and 900 K the two sets disagree even in its sign, so the bands alone don't settle it.", "The highest power factor is sought among the dopings of 10¹⁷ to 10²¹ per cm³ that give the coefficient the carriers' own sign, and leave the Fermi level within 0.5 eV of the overlap. At 300, 600 and 900 K it is still rising at one of those limits. At 300, 600 and 900 K its coefficient is under 100 μV/K in size, so the carriers' own conduction of heat would leave a poor thermoelectric.", "The remaining notes are on the crystal's structure and ground state.", "Learned potentials relaxed some other structures of this formula and put them higher, and DFT didn't calculate them, so one may still be lower."]}, "run_times": {"this_property": ["VASP, r²SCAN single point, 2 runs (9 atoms): 64 s (36 k-points, light settings) and 3.6 min (243 k-points) on 4 vCPUs (AMD EPYC).", "VASP, r²SCAN single point with band energies (9 atoms, 243 k-points, bands at 76 k-points): 5.7 min on 16 vCPUs (AMD EPYC).", "VASP, r²SCAN+SOC single point with band energies, 4 runs (9 atoms, 324 k-points): from 21 min (bands at 25 k-points) to 83 min (bands at 245 k-points) on 16 vCPUs, summing to 3.8 h.", "BoltzTraP2, band interpolation and Boltzmann transport (9 atoms, 26 bands, 625 irreducible k-points): 27 s on 4 vCPUs (Intel Xeon).", "BoltzTraP2, band interpolation and search for valleys (9 atoms, 26 bands, 625 irreducible k-points): 18 s on 4 vCPUs (Intel Xeon).", "Together these used 62 vCPU-hours."]}}